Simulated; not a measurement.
{"formula": "CoSi2", "space_group": "Fm-3m", "property": "dilute substitutional solute", "of": {"solute": "Sc"}, "method": {"name": "r²SCAN supercell, relaxed in a fixed cell and corrected for its strain", "program": "dft", "known_error": "In pure non-magnetic metals, plain r²SCAN missed 22 measured heats of solution by 0.13 eV on average and up to 0.5, 32 changes of volume by 0.6 Å³ and up to 3.8, with transition metals' the worst, and 18 bindings with a vacancy by 0.07 eV and up to 0.2, and all three heats at saturation were 0.3 to 0.7 eV too high; no compound was checked."}, "notes": ["One atom of Sc took the place of one of Si or Co in a supercell of 60 atoms that repeats every 9.9 Å, and the atoms were relaxed in the fixed cell. Each of two unlike sites was calculated.", "No site between the atoms was calculated. Each relaxation kept its starting symmetry, so a lower form with less would have been missed. Zero-point motion and the entropy of vibrations are left out."], "caution": "Some of these results are doubtful; see the notes after them.", "structure": {"cell": {"a": 5.315}, "sites": [["Co", "4a", 0, 0, 0], ["Si", "8c", 0.25, 0.25, 0.25]], "relaxed_in": "r²SCAN", "starting_structure": "a measured one from the Crystallography Open Database"}, "values": {"replaces": "Si", "heat_of_solution_from_its_element_eV": 0.44, "chemical_potential_of_the_replaced_atom_for_that_heat_from_its_element_eV": -0.25, "heat_of_solution_at_saturation_eV": 2.15, "change_of_volume_Å3_per_solute_atom": 10.0, "strongest_binding_with_a_neighbouring_vacancy_that_is_not_rare_at_that_chemical_potential_eV": 0.64, "that_vacancy_is_of": "Co"}, "ground_state": {"method": "r²SCAN", "program": "dft", "energy_above_hull_meV_per_atom": 0, "magnetic_order": "none"}, "notes_on_the_results": {"notes": ["Its heat of solution on Si is 0.44 eV, counted from hcp Sc (space group P6_3/mmc, ferromagnetic in r²SCAN, unlike the real metal; the moments lower it by about 40 meV per atom). That is for the growth of the host that favours the solute most, with a chemical potential, counted from the element at 0 K, of −0.25 eV for Si, in equilibrium with solid CoSi from the Materials Project. It would be 2.04 eV on Co, in the growth that favours each. So those differences aren't site preferences. In a growth in which the host is poorest in Si, the Sc prefers the site of Si to that of Co by 2.09 eV. In a growth in which the host is poorest in Co, the Sc prefers the site of Si to that of Co by 1.36 eV. At saturation the heat on Si is 2.15 eV, with chemical potentials, counted from the elements at 0 K, of −1.71 eV for Sc and −0.25 eV for Si, in equilibrium with solid CoSi from the Materials Project and solid Sc₂Co₃Si₅ from the Materials Project. The higher that is, the less dissolves.", "Relaxing moves the nearest atoms: 4 Co by 0.10 Å outwards on average; 6 Si by 0.07 Å outwards on average. By the cell's stress and the host's bulk modulus, each atom of Sc would swell the crystal by 10.0 Å³, or 80% of a mean atom's volume. For the fixed cell's strain, 0.05 eV has been taken off its energy there. For so large a misfit, larger cells changed the heats by up to 0.2 eV in our tests. The Sc has next to no moment.", "Its binding energy with a vacancy of Co at 2.30 Å is 0.64 eV, so they attract. There the Sc, which is on Si, moves 0.44 Å towards the empty site, which is 19% of the way. With other neighbours it is 0.31 eV for Si at 2.66 Å. Each is counted from the solute and the vacancy in cells of their own, with every cell corrected for its strain. A lone vacancy takes 1.30 eV on Co and 2.09 eV on Si, in the growth for which the heat of solution is given. A kind that takes over 0.3 eV more than the cheapest is rare, and its binding doesn't count."]}, "run_times": {"this_property": ["Choice of a supercell: 4 s on 16 vCPUs (Intel Xeon).", "r²SCAN single point, 7 runs: from 14 s (3 atoms, 3,840 k-points) to 9.5 min (59 atoms, 192 k-points) on 4 vCPUs, summing to 16 min.", "r²SCAN single point, 10 runs: from 23 s (60 atoms, 3×3×3 k-mesh, spin-polarised) to 4.0 min (59 atoms, 192 k-points) on 16 vCPUs (AMD EPYC), summing to 16 min.", "r²SCAN relaxation in a fixed cell, 9 runs (3×3×3 k-mesh): from 21 s (60 atoms, 5 steps) to 84 s (59 atoms, 6 steps) on 16 vCPUs (AMD EPYC), summing to 6.9 min.", "r²SCAN relaxation in a fixed cell (59 atoms, 3×3×3 k-mesh, 4 steps): 3 s on one H100 GPU.", "r²SCAN relaxation in a fixed cell, 2 runs (60 atoms, 3×3×3 k-mesh): 65 s (5 steps) and 79 s (4 steps) on 4 vCPUs.", "Together these used 7.3 vCPU-hours and 3 s of an H100.", "Its runs, timed or not, include those on the perfect crystal, but not any shared ones behind its elements' energies and its competing phases."]}}